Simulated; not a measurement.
{"formula": "MgSnF4", "space_group": "Cmc2_1", "property": "elastic stiffness", "method": {"name": "r²SCAN, from the stresses under strains of about 1% with the atoms relaxed, at 0 K", "program": "dft", "known_error": "In our tests of r²SCAN on semiconductors and insulators without moments, the bulk modulus was typically 6% from the measured one (167 crystals), and the shear modulus 4%, mostly too high (57)."}, "notes": ["The constants are the independent ones, in Voigt's notation, with x along a and y in the plane of a and b.", "The first three moduli are a polycrystal's, as Hill's means of Reuss's and Voigt's bounds, and they give the sound speeds and the Debye temperature. The hydrostatic bulk modulus is a single crystal's, in the limit of zero pressure. The minimum conductivity is Cahill's estimate of what vibrations alone would carry in the same solid fully disordered, at high temperature, and isn't the crystal's.", "An elastically stable crystal can still have unstable vibrations.", "The values leave out spin–orbit coupling.", "The remaining notes are on the crystal's structure and ground state.", "The gap of a halide in r²SCAN is typically 25 to 35% too narrow, by our tests."], "caution": "The crystal's structure or ground state is in some doubt; see the notes after the results.", "structure": {"cell": {"a": 4.115, "b": 14.284, "c": 5.696}, "sites": [["Mg", "4a", 0, 0.0886, 0], ["Sn", "4a", 0, 0.3443, 0.0614], ["F", "4a", 0, 0.0132, 0.2747], ["F", "4a", 0, 0.1759, 0.7204], ["F", "4a", 0, 0.2059, 0.1893], ["F", "4a", 0, 0.3949, 0.4348]], "relaxed_in": "r²SCAN", "starting_structure": "a calculated one from the Alexandria database"}, "values": {"bulk_modulus_GPa": 43.8, "shear_modulus_GPa": 27.1, "young_modulus_GPa": 67.5, "poisson_ratio": 0.24, "elastically_stable": true, "elastic_constants_GPa": {"C11": 110, "C12": 21.6, "C13": 26.6, "C22": 93.0, "C23": 23.4, "C33": 59.2, "C44": 24.5, "C55": 25.0, "C66": 26.1}, "density_g_per_cm3": 4.35, "hydrostatic_bulk_modulus_GPa": 42.5, "bulk_modulus_bounds_GPa": [42.5, 45.1], "shear_modulus_bounds_GPa": [26.5, 27.8], "universal_anisotropy_index": 0.32, "bulk_over_shear_modulus": 1.61, "young_moduli_along_x_y_z_GPa": [96.8, 82.5, 49.1], "linear_compressibilities_along_x_y_z_per_TPa": [4.86, 6.58, 12.1], "longitudinal_sound_speed_km_per_s": 4.29, "transverse_sound_speed_km_per_s": 2.5, "mean_sound_speed_km_per_s": 2.77, "debye_temperature_K": 343, "minimum_lattice_thermal_conductivity_W_per_m_K": 0.89}, "ground_state": {"method": "r²SCAN", "program": "dft", "energy_above_hull_meV_per_atom": 34, "magnetic_order": "none"}, "notes_on_the_results": {"notes": ["The remaining notes are on the crystal's structure and ground state.", "Another structure of this formula, one from Alexandria in space group P-1, lies 6 meV per atom below the crystal."]}, "run_times": {"this_property": ["r²SCAN relaxation in a fixed cell for the elastic constants, 7 runs (12 atoms, 135 k-points): from 10 s to 23 s (both of those: 5 steps) on 16 vCPUs, summing to 2.1 min."]}}